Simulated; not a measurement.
{"formula": "LaScNi2", "space_group": "Amm2", "property": "plasma frequency and Fermi velocity", "method": {"name": "r²SCAN", "program": "The DFT code and BoltzTraP2 26.3.1", "known_error": "In our tests on 28 metals, its plasma frequencies missed the measured ones by 13% in the median and were mostly too high, most of all in the magnets Fe and FeSn, at 1.7 and 2.6 times the measured."}, "notes": ["BoltzTraP2 interpolated the bands from 2940 irreducible k-points. The sums over the Fermi surface are at 300 K, without spin–orbit coupling. The plasma frequency is Drude's, unscreened. All electrons are taken to have one mean free path λ, which isn't calculated. Correlations that make electrons heavier are left out."], "values": {"plasma_frequency_eV": 3.69, "rms_fermi_velocity_1e5_m_per_s": 3.84, "resistivity_times_mean_free_path_1e-16_ohm_m2": 14.7, "lowest_plasma_frequency_eV": 2.71, "highest_plasma_frequency_eV": 4.21, "resistivity_times_mean_free_path_along_best_axis_1e-16_ohm_m2": 11.6, "resistivity_times_mean_free_path_along_worst_axis_1e-16_ohm_m2": 25.2}, "structure": {"cell": {"a": 4.309, "b": 3.598, "c": 9.987}, "sites": [["La", "2a", 0, 0, 0], ["Sc", "2b", 0.5, 0, 0.2762], ["Ni", "2a", 0, 0, 0.7261], ["Ni", "2b", 0.5, 0, 0.5821]], "relaxed_in": "r²SCAN", "starting_structure": "a calculated one from the Alexandria database"}, "ground_state": {"method": "r²SCAN", "program": "dft", "energy_above_hull_meV_per_atom": 80, "magnetic_order": "none"}, "notes_on_the_results": {"notes": ["The plasma frequency is 4.21 eV along a, 3.98 along b and 2.71 along c, with a root mean square of 3.69. On their own k-mesh, these sums have 0.69 states per eV and atom at the Fermi level.", "The resistivity times λ is 11.6 × 10⁻¹⁶ Ω m² along a, 12.7 along b and 25.2 along c, with a harmonic mean of 14.7."]}, "run_times": {"this_property": ["r²SCAN single point with band energies, 5 runs (4 atoms, 576 k-points): from 17 s (bands at 192 k-points) to 26 s (bands at 320 k-points) on 4 vCPUs (AMD EPYC), summing to 1.8 min.", "r²SCAN single point with band energies, 3 runs (4 atoms, 576 k-points): from 13 s (bands at 1,197 k-points) to 17 s (bands at 1,470 k-points) on 16 vCPUs (AMD EPYC), summing to 44 s.", "BoltzTraP2, band interpolation and Boltzmann transport, 4 runs (4 atoms, 3 bands): from 4 s (192 irreducible k-points) to 60 s (2,940 irreducible k-points) on 4 vCPUs (AMD EPYC), summing to 79 s.", "Together these used 24 vCPU-minutes."]}}